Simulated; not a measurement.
{"fragment": "Ta(CH2)", "formula": "TaCH2", "face": "ε-TaN(10-11)", "about": "Part of a network of reactions for the thermal atomic layer deposition of TaN on itself. The slab was cut from the crystal at rev-vdW-DF2's lattice (a = 5.210, c = 2.913 Å), and is 9.2 Å thick, with its lowest 58% of atoms held and N outermost. In rev-vdW-DF2 it had the lowest surface energy of 12 endings with the film's own formula, of 4 low-index faces that aren't polar, each in its smallest cell. In rev-vdW-DF2's tests of this slab with Cl, CO and an adatom, a finer k-mesh than the energies' moved an energy of adsorption by up to 0.02 eV (0.7%), a wider cell (where the site was the same) by 0.006 eV (0.3%), and more held layers by 0.03 eV (1.1%), where the percentages are of those energies' mean size. Vibrations are taken on a rigid slab, so by the reduced mass the stretch of a bond to one of its N, other than H's, can be a quarter or more too low. The film is taken to be this form of the crystal, though it may grow in another, or be amorphous.", "method": "Plane-wave PAW DFT. rev-vdW-DF2 made the structures and vibrations, from starts that learned potentials proposed, and r²SCAN+rVV10, optB88-vdW and RPBE are single points on those structures. optB88-vdW is close kin to rev-vdW-DF2, so their agreement shows little, and RPBE has no dispersion, so it binds large fragments too weakly. A star marks what is adsorbed. Each fragment is alone in its cell on a clean face, where a film that grows is crowded and rough. Energies are electronic, with no zero-point energy unless they say so. The slab is Ta48N48, with its lowest 56 atoms held, in a cell of 1.12 nm² by 25 Å, with a dipole correction. Its k-mesh is 2×2 shifted for structures and 3×3 shifted for energies, which are extrapolated from a Gaussian smearing of 0.2 eV. Each energy had a search for lower electronic states. rev-vdW-DF2's also tested for a magnet, and the other methods have spin only where it found one. Free molecules and solids were relaxed in rev-vdW-DF2 too, in cells and meshes of their own, and each method has one cutoff for them and the slab. Atoms count as bonded within 1.22 times the sum of their covalent radii plus 0.1 Å, and hollows of different stacking aren't told apart. Wavenumbers are with the slab held still, so by the reduced mass the stretch of a bond to one of its atoms is too low, by up to about half where that atom is much the lighter.", "search": "The learned potential PET-MAD relaxed 40 starts, which were made by docking it at random sites. It then tried 16 changes to the lowest. Another learned potential relaxed 96 more starts. DFT relaxed 5 of the proposed structures.", "known_errors": ["Against 9 binding energies of H, O and small molecules on Ru, Rh and Ir, derived from measurements, the mean absolute error was 0.33 eV (29% of the mean size) in rev-vdW-DF2, 0.49 (43%) in r²SCAN+rVV10, 0.33 (29%) in optB88-vdW and 0.29 (25%) in RPBE. In rev-vdW-DF2, all of them were too strong. RPBE's error is mostly that of NH₃ and two alkanes, which it binds too weakly or not at all. In rev-vdW-DF2, 7 differences between them of over 0.2 eV (0.61 on average) were 25% off, and 100% had the right sign. So rev-vdW-DF2 missed our pass mark (0.2 eV and 25%, with differences under 50% off and 85% right in sign). Trends between faces are barely tested. No measured case had a halogen, a precursor or a large ligand, or was on Mo or a compound.", "In all 26 whole reactions that were checked against tabulated enthalpies (of metal halides, carbonyls and RuO₄), all four methods put the way from the gaseous precursor to the film too far uphill, by a mean 1.6 to 1.9 eV a molecule (47% to 57% of the mean size). Their spread doesn't show this error, and how it's shared among the steps is unknown.", "A random 75 early fragments were searched again, about three times as hard and from another seed. In rev-vdW-DF2 that found a state over 0.1 eV lower (3% of a mean formation energy) in 6 of them, by at most 0.8 eV. The larger ones among them had had about 50 to 65 starts on PET-MAD, where later ones have 112."], "formation_energy_eV": {"reaction": "Ta(solid) + CH4(g) → Ta(CH2)* + H2(g)", "rev-vdW-DF2": 1.26, "r²SCAN+rVV10": 1.32, "optB88-vdW": 1.2, "RPBE": 1.74, "range": "0.54 eV, 39% of their mean size (0.12 eV without RPBE)", "signs": "agree"}, "in_rev-vdW-DF2": {"bonded": "Ta to 2 N and 4 Ta; C to 1 Ta", "bonds_to_the_slab_Å": {"Ta1–N(s)": [2.0, 2.02], "Ta1–Ta(s)": [2.87, 2.88, 2.99, 3.42], "C2–Ta(s)": [2.35]}, "own_bonds_Å": {"Ta1–C2": 1.99, "C2–H3": 1.09, "Ta1–H4": 2.23, "C2–H4": 1.15}, "bader_charge_e": 0.57, "bader_charges_e": {"Ta1": 1.43, "C2": -0.89, "H3": 0.07, "H4": -0.04}, "work_function_eV": {"clean": 4.28, "with_it": 4.06}, "d_band_centre_of_the_bonded_atoms_when_clean_eV": 0.95, "largest_move_of_a_slab_atom_Å": 0.19, "wavenumbers_cm-1": "88 115 169 180 291 413 565 611 703 1275 2555 3071", "poses_and_their_eV_above_it_on_the_structures_mesh": [["Ta to 2 N and 4 Ta; C to 1 Ta", 0.0], ["Ta to 2 N and 4 Ta; C to 2 Ta", 0.09], ["Ta to 2 N and 4 Ta; C to 1 Ta", 0.18], ["Ta to 1 N and 4 Ta; C to 2 Ta", 0.2], ["Ta to 2 N and 4 Ta; C to 2 Ta", 0.29]], "structure_Å": "Ta1 0.00 0.00 0.97; C2 1.81 -0.03 1.79; H3 2.72 -0.45 2.24; H4 1.52 0.96 2.29; Ta(s) -1.75 0.29 -1.29; Ta(s) 0.22 2.89 -0.86; Ta(s) 0.25 -2.36 -0.86; N(s) 0.34 0.83 -0.84; Ta(s) 2.48 0.18 -0.46; N(s) -1.29 -1.31 0.18"}, "run_times": ["a search for a fragment's poses with the learned potential PET-MAD (100 atoms): 127 s on 16 vCPUs (AMD EPYC).", "relaxations with a learned potential, and not DFT (100 atoms): 13 s on one shared H100.", "rev-vdW-DF2 relaxation of a slab, 6 runs (96 to 100 atoms): 72 to 489 s each on 16 vCPUs (AMD EPYC, Intel Xeon).", "rev-vdW-DF2 single point on a slab, with a search for lower electronic states, 4 runs (96 to 100 atoms): 51 to 1,118 s each on 16 vCPUs (Intel Xeon).", "r²SCAN+rVV10 single point on a slab, with a search for lower electronic states, 2 runs (96 to 100 atoms): 514 to 565 s each on 16 vCPUs (Intel Xeon).", "optB88-vdW single point on a slab, with a search for lower electronic states, 2 runs (96 to 100 atoms): 78 to 322 s each on 16 vCPUs (AMD EPYC, Intel Xeon).", "RPBE single point on a slab, with a search for lower electronic states, 2 runs (96 to 100 atoms): 78 to 153 s each on 16 vCPUs (AMD EPYC, Intel Xeon).", "rev-vdW-DF2 force constants of an adsorbate by finite differences in the DFT code (100 atoms): 949 s on 16 vCPUs (Intel Xeon)."]}